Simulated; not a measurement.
{"formula": "Li4CeSm3S8", "space_group": "R-3m", "property": "effective masses", "method": {"name": "r²SCAN without spin–orbit coupling or phonons, as the bare bands' conductivity masses, averaged over each edge's carriers at 300 K", "program": "Our DFT code and BoltzTraP2 26.3.1", "known_error": "We have no test on magnets or on bands as narrow as its holes', whose masses depend strongly on the functional, and whose real carriers often hop as small polarons."}, "notes": ["A carrier's mass is the harmonic mean over directions.", "The distance to the next band is the least at one k-point, among the states within 0.1 eV of the edge.", "A density-of-states mass is that of one band with both spins which would hold as many carriers.", "Real 4f levels, which are left out, can lie within the gap, and then take the place of a band edge.", "The moments are held in their order, which a real crystal may have lost at 300 K. Another order, even of nearly the same energy, can halve or double a heavy mass.", "Values are capped at 50 mₑ. A heavier mass is only rough, and the interpolation's noise can make it far too light.", "The calculated cell is nearly 4 copies of a smaller one. That folds the bands, so the next band can be the same one, brought from another wavevector.", "The remaining notes are on the crystal's structure and ground state.", "Sm is calculated as trivalent, with its 4f electrons held in the core, so their moment and levels are left out. Its PAW file is pslibrary's, regenerated with an added f projector that was set by agreement with VASP.", "r²SCAN leaves the 4f electron of trivalent Ce at the Fermi level, which can make an insulator a metal. A partly filled 4f shell has several states in r²SCAN, and a calculation can end in one that is up to 0.1 eV per atom above the lowest. Sm's empty 4f level may really lie below the conduction band, and narrow the gap.", "Beside the open 4f shell of trivalent Ce, Eu or Yb, the gap in r²SCAN usually opens at the 4f levels, and was 4 to 8 times too narrow in our tests on five oxides.", "r²SCAN can choose the wrong magnetic order, or give one to a crystal that really has none."], "caution": "Some of these results are doubtful; see the notes after them.", "structure": {"cell": {"a": 8.048, "c": 18.606}, "sites": [["Li", "3a", 0, 0, 0], ["Li", "9e", 0.5, 0, 0], ["Ce", "3b", 0, 0, 0.5], ["Sm", "9d", 0.5, 0, 0.5], ["S", "6c", 0, 0, 0.2511], ["S", "18h", 0.1645, 0.8355, 0.0819]], "relaxed_in": "r²SCAN", "starting_structure": "a calculated one from the Alexandria database"}, "values": {"electron_mass_mₑ": 0.56, "electron_masses_by_direction_mₑ": {"in the ab plane": 0.54, "along c": 0.6}, "electron_density_of_states_mass_mₑ": 0.68, "effective_density_of_conduction_states_at_300_K_per_cm3": 1.4e+19, "distance_to_the_next_conduction_band_of_its_spin_eV": 0.0, "distance_to_the_conduction_bottom_of_the_other_spin_eV": 0.04, "hole_mass_mₑ": "over 50", "hole_masses_by_direction_mₑ": {"in the ab plane": "over 50", "along c": "over 50"}, "hole_density_of_states_mass_mₑ": 18, "effective_density_of_valence_states_at_300_K_per_cm3": 1.8e+21, "distance_to_the_next_valence_band_of_its_spin_eV": 1.81, "distance_to_the_valence_top_of_the_other_spin_eV": 1.8}, "ground_state": {"method": "r²SCAN", "program": "our DFT code", "energy_above_hull_meV_per_atom": 11, "magnetic_order_without_the_4f_moments_of_Sm": "ferromagnetic"}, "notes_on_the_results": {"notes": ["Two bands of one spin meet at the conduction bottom, to within 5 meV.", "Holes: 330 mₑ in the ab plane and 920 along c, with a harmonic mean of 420. Their density-of-states mass, that of one band with both spins which would hold as many carriers as all their valleys do, is 17.5 mₑ. At the edge's own wavevector, the next band of its spin lies 2.21 eV lower. Among the states within 0.1 eV of the edge, that vertical distance falls to about 1.81 eV. The other spin's edge lies about 1.80 eV lower.", "The gap of these bands, 0.46 eV, is well under HSE06's, 2.51, so their edges may be other states than the real ones, or have other shapes.", "The conduction band may be cerium's 4f, which r²SCAN misplaces."]}, "run_times": {"this_property": ["Our DFT code, r²SCAN single point with band energies, 5 runs (16 atoms, 128 k-points, spin-polarised): from 16 s (bands at 26 k-points) to 80 s (bands at 320 k-points) on 16 vCPUs (Intel Xeon), summing to 3.9 min.", "BoltzTraP2, band interpolation and Boltzmann transport (16 atoms, 7 bands, 158 irreducible k-points): 4 s on 4 vCPUs (Intel Xeon).", "Together these used 62 vCPU-minutes."]}}